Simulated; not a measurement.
{"formula": "Cs4Mn3SnBr12", "space_group": "Im-3m", "property": "Mössbauer parameters", "of": {"nucleus": "119Sn"}, "method": {"name": "r²SCAN+rVV10", "program": "dft", "known_error": "In our tests its isomer shifts missed 27 measured ones by 0.12 mm/s on average, and its splittings were typically a quarter off, and too large for tin(II)."}, "notes": ["The hyperfine field rests on the calculated magnetic order, leaves out its orbital and dipolar parts, and isn't given as a value. At Sb in Pd₂MnSb it was 15% too large (Phys. Rev. C 13, OSTI 7362589).", "The isomer shift is against CaSnO₃ or SnO₂, from the density at the nucleus by a straight line that is fitted to the measured shifts of 27 sites. How well it ranks similar crystals hasn't been tested.", "The values leave out spin–orbit coupling.", "The remaining notes are on the crystal's structure and ground state.", "In our tests on five chlorides and bromides, the gap in r²SCAN with a U was up to 1.5 eV too narrow.", "r²SCAN+U+rVV10 can choose the wrong magnetic order, or give one to a crystal that really has none."], "structure": {"cell": {"a": 10.952}, "sites": [["Cs", "8c", 0.25, 0.25, 0.25], ["Mn", "6b", 0, 0.5, 0.5], ["Sn", "2a", 0, 0, 0], ["Br", "12d", 0.25, 0, 0.5], ["Br", "12e", 0.262, 0, 0]], "relaxed_in": "r²SCAN+U+rVV10 (U = 1.7 eV on Mn)", "starting_structure": "a calculated one from the Alexandria database"}, "values": {"sites": {"Sn": {"isomer_shift_mm_per_s": 4.15, "quadrupole_splitting_mm_per_s": 0, "contact_hyperfine_field_T": null}}}, "ground_state": {"method": "r²SCAN+U+rVV10", "program": "dft", "energy_above_hull_meV_per_atom": 24, "magnetic_order": "antiferromagnetic"}, "notes_on_the_results": {"notes": ["The parameters are for atoms at rest. Velocities are for the γ ray of 23.87 keV. They are calculated without the U, on the structure and in the magnetic order that r²SCAN+U+rVV10 gave.", "At Sn the calculation gives a contact hyperfine field of size 1.2 T.", "By Löwdin's projections, Sn's valence shell holds 1.91 s and 1.47 p electrons. These counts move charge from anions to cations, so they compare only between sites with like neighbours, and to about 0.03 electron. In a few test crystals an s electron was worth about +3.6 mm/s of shift, and a p electron −0.4."]}, "run_times": {"this_property": ["r²SCAN+rVV10 single point, 2 runs (40 atoms, spin-polarised): 19 s (3×3×3 k-mesh) and 21 s (32 k-points) on 16 vCPUs (Intel Xeon).", "r²SCAN+rVV10 single point with electric field gradients (40 atoms, 32 k-points, spin-polarised): 20 s on 16 vCPUs (AMD EPYC).", "r²SCAN+rVV10 single point (40 atoms, 32 k-points, spin-polarised): 57 s on 16 vCPUs (Intel Xeon).", "Together these used 31 vCPU-minutes."]}}